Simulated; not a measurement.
{"material": "amorphous SiO₂/largely crystalline HfO₂ with an oxide layer of Gd, at 3.6×10¹⁴ cations/cm²", "family": "thinner and thicker dipole layers between amorphous silica and largely crystalline hafnia", "design": {"dopant": "Gd", "codopant": null, "share": 50, "cations": 4}, "added_cations_1e14_per_cm2": {"Gd": 3.63}, "method": "Learned potentials made this structure. NEP89 quenched the two films, and PET-MAD relaxed them, and then, with every mass set to 25 u, melted the middle of the stack at 5000 K, held it at 3200 K for 4.5 ps, cooled it to 1400 K in 9 ps and then to 100 K, and relaxed it. r²SCAN in VASP at 420 eV (PAW, Γ point, dipole correction) then relaxed it for up to 12 steps, towards 0.12 eV/Å. Atoms tagged 0 stayed where the potentials put them, and those tagged 2 moved as one body. A threshold shift is the vacuum step of a blank, which is the same stack with a layer of HfO₂, less this stack's. The learned potential is poor for open 4f shells, so it melted Y in place of Gd, and only the DFT relaxation tells the two apart. There Gd is trivalent, with its 4f electrons held in the core, so their levels are left out of the gap. Our DFT code has no PAW file of Eu, Gd or Yb with 4f in the core, so VASP calculated these cells. The undoped ones are our DFT code's. The blank's layer has as many cations as this one. What HSE06 adds to the blank is taken from a blank with eight. No cell was tested for whether bonds still join the silica to the hafnia.", "check_against_measurements": "At this dose the method failed its check. With La, Al and Y, mean shifts from the blank were 0.165 V off, where predicting no shift gives 0.166, though the three came out in the measured order. From the stack with no layer, which wasn't the check's zero, they were 0.05 V off. The measured values were interpolated or scaled from other doses, and the other elements and quantities are unchecked at this one. Measured with Gd alone, in other stacks: about −0.35 V from a cap of unknown dose, though +0.11 V without the gate's silicon overlayer (Caraveo-Frescas et al., Applied Physics Letters, 2012).", "limits": "There is no silicon channel, gate metal or fixed charge, and the layer was put at the interface by hand. The potentials have no explicit long-range electrostatics. PET-MAD's energies favour large dipoles more than r²SCAN's do, so it probably exaggerates differences between layers. The slab's free faces can set its gap. The melt's height is fixed by an assumed volume for each oxide, which the added thickness mostly repeats.", "note": "This is one small glass. Its step scatters from glass to glass by 0.6 to 1.2 V, depending on the layer, so only the mean of many is a prediction. A state's shares are of its weight inside VASP's PAW spheres, and another division would give other shares.", "zero_of_the_shifts": "The blank only adds HfO₂ to HfO₂, which should shift nothing, yet its vacuum step lies 0.21 ± 0.05 V from that of the stack with no layer, for an unknown cause. So the zero of these shifts is unsure by about that much, and those from the blank were mostly more negative than the measured ones.", "threshold_shift_of_all_cells_V": {"mean": -0.266, "standard_error": 0.08, "cells": 127, "mean_from_the_stack_with_no_layer": -0.051}, "r2SCAN": {"vacuum_step_hafnia_less_silica_eV": -1.681, "slab_gap_eV": 3.906, "highest_filled_state_shares": {"O": 0.93, "Si": 0.0, "Hf": 0.03, "Gd": 0.04}, "lowest_empty_state_shares": {"O": 0.15, "Si": 0.0, "Hf": 0.85, "Gd": 0.0}, "threshold_shift_V": -0.31, "largest_force_left_eV_per_angstrom": 0.392, "dopants": {"Gd": {"effective_coordination_number": 4.22, "oxygen_bond_angstrom": 2.232, "share_of_its_oxygens_on_Si": 0.56, "share_of_its_oxygens_on_Hf": 0.56}}, "Si_O_Si_bridges": 42, "oxygens_on_one_Si": 12, "O_O_bonds": 0}, "structure_from_the_learned_potentials": {"cell_angstrom": [10.5, 10.5, 28.0], "elements": "O O O Si O Si O Si O O O Si Si O Si O Si O O Si O O O Si Si O O O Si Si O Si O Si O Si O Si O Si O O Si O Si O O O O Si O O O O O O O O O O Si O Si O Si O O O O O Si O Hf Hf O Hf O O O O O O Hf O Hf Hf O Hf O Hf O O O O O Hf Hf Hf O O Hf O Hf O O O O Hf Hf O O O Hf O O O Hf O O Hf O O O Hf O O O O O O Hf O Hf O O O Hf O O Hf O O Hf O O O Gd O Gd O O Gd Gd O", "tags": "1110100110100011111010010000001110010101011001001011010100111100100011102221121221221211112211121112121211212121221211222122212121112122121212211111111111", "positions_angstrom": [[2.562, 5.834, 9.97], [4.747, 2.962, 17.461], [4.747, 0.442, 9.912], [3.048, 6.274, 8.52], [7.754, 8.724, 12.112], [3.704, 4.766, 6.054], [3.866, 1.414, 7.565], [3.459, 0.273, 10.866], [10.319, 8.915, 12.385], [5.513, 8.206, 5.44], [5.382, 5.789, 10.129], [8.765, 9.824, 6.372], [5.03, 0.634, 8.382], [2.208, 0.648, 5.616], [0.218, 7.856, 11.196], [3.551, 1.42, 11.99], [5.616, 7.016, 9.111], [5.104, 10.193, 13.406], [8.388, 1.646, 9.935], [8.962, 6.721, 6.564], [2.826, 8.749, 13.7], [8.94, 5.704, 7.843], [10.147, 10.12, 5.528], [4.148, 3.986, 16.277], [7.987, 1.631, 8.359], [7.657, 6.452, 5.593], [0.04, 3.918, 9.001], [5.44, 9.821, 7.49], [5.764, 9.775, 5.883], [8.961, 4.293, 8.64], [0.902, 6.584, 11.879], [8.91, 9.575, 12.858], [2.184, 0.292, 9.858], [3.611, 1.467, 5.964], [2.461, 5.691, 5.452], [4.169, 8.911, 12.876], [8.666, 0.412, 7.562], [7.88, 4.472, 11.414], [1.766, 6.825, 7.698], [1.064, 9.803, 9.262], [6.324, 6.992, 7.637], [7.85, 4.442, 9.8], [2.108, 5.571, 11.484], [6.371, 1.542, 8.432], [6.106, 6.777, 6.032], [10.015, 3.679, 15.432], [8.414, 3.063, 7.71], [5.112, 5.533, 5.628], [1.209, 8.381, 10.024], [1.471, 6.856, 6.089], [3.686, 9.245, 11.374], [10.093, 10.242, 9.842], [4.819, 0.511, 5.288], [4.704, 3.669, 14.806], [8.879, 8.308, 6.969], [6.696, 7.937, 9.946], [3.632, 4.993, 7.675], [3.628, 3.132, 5.642], [9.327, 7.429, 10.449], [9.426, 4.018, 11.664], [9.577, 0.954, 10.754], [6.709, 3.729, 12.277], [1.202, 9.896, 6.034], [1.726, 8.403, 5.555], [7.824, 7.539, 11.016], [1.096, 9.805, 7.639], [4.09, 7.516, 8.718], [7.354, 10.024, 5.556], [7.597, 6.087, 11.811], [0.294, 1.97, 10.905], [0.195, 3.554, 10.677], [10.402, 6.494, 5.822], [4.178, 9.359, 22.278], [9.435, 9.354, 22.29], [5.325, 0.606, 22.712], [3.125, 9.344, 18.583], [2.085, 4.181, 19.004], [0.398, 2.354, 20.894], [7.229, 7.585, 18.83], [5.65, 5.858, 20.893], [5.321, 4.108, 22.707], [7.208, 7.598, 15.522], [4.174, 5.855, 22.278], [8.181, 2.354, 20.707], [5.936, 1.259, 17.231], [1.516, 0.606, 21.176], [6.084, 1.011, 15.23], [6.231, 9.338, 14.908], [0.84, 2.215, 17.616], [8.191, 5.58, 18.531], [0.401, 9.355, 20.895], [8.176, 5.857, 20.706], [4.131, 0.567, 18.059], [7.181, 3.921, 19.152], [9.566, 6.078, 17.104], [1.51, 7.604, 21.172], [9.21, 7.605, 15.928], [2.737, 2.299, 18.369], [6.877, 5.528, 17.132], [2.884, 0.61, 22.651], [0.4, 0.168, 17.346], [0.078, 7.6, 22.705], [5.779, 7.136, 17.061], [5.32, 7.606, 22.709], [3.234, 5.58, 12.598], [6.904, 0.769, 19.059], [8.139, 0.606, 22.669], [0.548, 4.278, 16.934], [4.175, 2.355, 22.28], [2.59, 3.494, 16.505], [2.924, 5.852, 20.689], [8.338, 9.741, 14.363], [1.512, 4.104, 21.173], [2.929, 9.366, 20.69], [4.69, 8.324, 15.795], [5.656, 9.358, 20.898], [8.622, 2.426, 18.72], [9.442, 0.541, 18.761], [2.881, 4.107, 22.646], [9.432, 2.351, 22.29], [0.396, 5.853, 20.89], [4.284, 5.545, 16.876], [8.135, 7.606, 22.663], [6.766, 4.106, 21.189], [0.078, 4.102, 22.708], [5.276, 7.732, 13.092], [2.928, 2.353, 20.689], [9.493, 9.011, 17.319], [2.882, 7.608, 22.641], [1.8, 0.48, 19.058], [7.987, 9.546, 18.561], [9.707, 4.076, 18.543], [9.43, 5.852, 22.289], [1.705, 6.01, 16.9], [8.134, 4.105, 22.663], [8.184, 9.363, 20.708], [2.859, 6.077, 18.506], [0.082, 0.603, 22.71], [1.809, 7.676, 19.107], [6.77, 0.607, 21.193], [10.358, 0.697, 15.593], [5.655, 2.356, 20.899], [6.765, 7.607, 21.19], [1.961, 9.368, 16.949], [4.314, 7.644, 18.468], [0.216, 7.592, 14.826], [8.905, 1.952, 14.957], [6.625, 9.713, 17.04], [5.044, 1.98, 13.384], [1.505, 4.079, 11.384], [7.808, 2.14, 16.918], [2.269, 7.756, 15.387], [5.291, 5.719, 12.268], [9.0, 0.621, 12.265]]}, "structure_after_r2SCAN": {"cell_angstrom": [10.5, 10.5, 28.0], "elements": "O O O Si O Si O Si O O O Si Si O Si O Si O O Si O O O Si Si O O O Si Si O Si O Si O Si O Si O Si O O Si O Si O O O O Si O O O O O O O O O O Si O Si O Si O O O O O Si O Hf Hf O Hf O O O O O O Hf O Hf Hf O Hf O Hf O O O O O Hf Hf Hf O O Hf O Hf O O O O Hf Hf O O O Hf O O O Hf O O Hf O O O Hf O O O O O O Hf O Hf O O O Hf O O Hf O O Hf O O O Gd O Gd O O Gd Gd O", "tags": "1110100110100011111010010000001110010101011001001011010100111100100011102221121221221211112211121112121211212121221211222122212121112122121212211111111111", "positions_angstrom": [[2.65, 5.809, 10.005], [5.407, 2.413, 17.127], [4.731, 0.41, 9.906], [3.048, 6.274, 8.52], [7.851, 8.488, 12.314], [3.704, 4.766, 6.054], [3.866, 1.414, 7.565], [3.482, 0.097, 10.882], [10.446, 8.769, 12.255], [5.513, 8.206, 5.44], [5.395, 5.672, 10.028], [8.765, 9.824, 6.372], [5.03, 0.634, 8.382], [2.208, 0.648, 5.616], [0.15, 7.695, 11.04], [3.638, 1.149, 12.084], [5.608, 6.982, 9.109], [5.625, 9.812, 12.978], [8.4, 1.608, 9.935], [8.962, 6.721, 6.564], [3.258, 8.828, 13.765], [8.94, 5.704, 7.843], [10.147, 10.12, 5.528], [4.795, 3.501, 16.02], [7.987, 1.631, 8.359], [7.657, 6.452, 5.593], [0.04, 3.918, 9.001], [5.44, 9.821, 7.49], [5.764, 9.775, 5.883], [8.961, 4.293, 8.64], [0.733, 6.356, 11.675], [9.093, 9.431, 12.81], [2.174, 0.147, 9.92], [3.611, 1.467, 5.964], [2.461, 5.691, 5.452], [4.417, 8.714, 12.677], [8.666, 0.412, 7.562], [7.954, 4.331, 11.405], [1.766, 6.825, 7.698], [1.064, 9.707, 9.242], [6.324, 6.992, 7.637], [7.885, 4.424, 9.806], [2.076, 5.502, 11.472], [6.371, 1.542, 8.432], [6.106, 6.777, 6.032], [10.722, 3.255, 15.167], [8.414, 3.063, 7.71], [5.112, 5.533, 5.628], [1.146, 8.227, 9.89], [1.471, 6.856, 6.089], [3.727, 9.03, 11.248], [10.091, 10.151, 9.794], [4.819, 0.511, 5.288], [5.214, 3.381, 14.474], [8.879, 8.308, 6.969], [6.624, 7.878, 10.058], [3.632, 4.993, 7.675], [3.628, 3.132, 5.642], [9.192, 7.356, 10.413], [9.512, 3.931, 11.648], [9.615, 0.885, 10.68], [6.808, 3.45, 12.119], [1.202, 9.896, 6.034], [1.726, 8.403, 5.555], [7.735, 7.381, 11.112], [1.096, 9.805, 7.639], [4.09, 7.516, 8.718], [7.354, 10.024, 5.556], [7.563, 5.903, 11.859], [0.337, 1.897, 10.816], [0.264, 3.493, 10.635], [10.402, 6.494, 5.822], [4.909, 8.8, 21.93], [10.166, 8.795, 21.942], [6.056, 0.046, 22.364], [3.733, 8.776, 18.211], [2.733, 3.631, 18.68], [1.13, 1.794, 20.545], [7.916, 7.034, 18.54], [6.381, 5.298, 20.544], [6.052, 3.549, 22.359], [7.797, 7.227, 15.097], [4.905, 5.296, 21.929], [8.912, 1.795, 20.359], [6.51, 0.683, 16.974], [2.247, 0.046, 20.827], [6.278, 0.461, 15.036], [6.669, 8.894, 14.57], [1.518, 1.639, 17.266], [8.891, 5.007, 18.221], [1.132, 8.796, 20.546], [8.907, 5.298, 20.358], [4.746, 0.026, 17.788], [7.831, 3.377, 18.78], [10.386, 5.534, 16.956], [2.242, 7.045, 20.823], [9.733, 6.886, 15.673], [3.375, 1.73, 18.042], [7.738, 5.178, 16.668], [3.616, 0.051, 22.302], [1.046, -0.421, 16.946], [0.809, 7.041, 22.357], [6.456, 6.696, 16.747], [6.051, 7.047, 22.36], [3.092, 5.652, 12.703], [7.599, 0.222, 18.744], [8.87, 0.047, 22.32], [1.249, 3.756, 16.69], [4.906, 1.796, 21.931], [3.254, 2.969, 16.23], [3.655, 5.293, 20.34], [8.676, 9.702, 14.32], [2.243, 3.544, 20.824], [3.661, 8.807, 20.342], [5.274, 7.748, 15.493], [6.387, 8.799, 20.55], [9.245, 1.829, 18.355], [10.09, -0.026, 18.351], [3.612, 3.548, 22.298], [10.164, 1.792, 21.941], [1.127, 5.294, 20.541], [5.046, 4.999, 16.696], [8.866, 7.047, 22.315], [7.497, 3.547, 20.841], [0.809, 3.543, 22.359], [5.318, 7.352, 12.785], [3.659, 1.794, 20.341], [10.067, 8.44, 16.899], [3.613, 7.048, 22.292], [2.43, -0.099, 18.717], [8.64, 8.984, 18.204], [10.347, 3.454, 18.223], [10.161, 5.293, 21.94], [2.449, 5.45, 16.57], [8.866, 3.546, 22.315], [8.916, 8.804, 20.359], [3.567, 5.54, 18.181], [0.813, 0.044, 22.362], [2.49, 7.111, 18.781], [7.501, 0.048, 20.844], [11.052, 0.2, 15.225], [6.386, 1.797, 20.551], [7.496, 7.048, 20.842], [2.552, 8.749, 16.622], [4.986, 7.134, 18.153], [0.666, 7.047, 14.508], [9.593, 1.522, 14.638], [7.166, 9.118, 16.786], [5.468, 1.575, 13.138], [1.622, 3.955, 11.324], [8.395, 1.549, 16.557], [2.798, 7.107, 14.874], [5.216, 5.312, 12.141], [9.094, 0.476, 12.188]]}, "run_times": ["melt and quench of 2 cells with the learned potential PET-MAD, 64 runs (154 atoms): 1,945 to 4,539 s each on 4 vCPUs (AMD EPYC, Intel Xeon).", "r²SCAN relaxation in VASP, 128 runs (154 atoms): 628 to 22,147 s each on 16 vCPUs (AMD EPYC, Intel Xeon).", "HSE06 single point in VASP, 4 runs (154 atoms): 990 to 1,889 s each on 16 vCPUs (AMD EPYC)."]}